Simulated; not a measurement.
{"formula": "Na4Sc3NpS8", "space_group": "R-3m", "property": "effective masses", "method": {"name": "r²SCAN without spin–orbit coupling or phonons, as the bare bands' conductivity masses, averaged over each edge's carriers at 300 K", "program": "The DFT code and BoltzTraP2 26.3.1", "known_error": "We have no test on magnets or on f bands, whose masses depend strongly on the functional."}, "notes": ["A carrier's mass is the harmonic mean over directions.", "The distance to the next band is the least at one k-point, among the states within 0.1 eV of the edge.", "Spin–orbit coupling splits a degenerate valence top, and can make the holes' density-of-states mass lighter.", "The moments are held in their order, which a real crystal may have lost at 300 K. Another order, even of nearly the same energy, can halve or double a heavy mass.", "Values are capped at 50 mₑ. A heavier mass is only rough, and the interpolation's noise can make it far too light.", "The calculated cell is nearly 8 copies of a smaller one. That folds the bands, so the next band can be the same one, brought from another wavevector.", "In reality an actinide's 5f bands are much changed by spin–orbit coupling and by correlation, which are left out, so the figures for any edge that is made of them are only a rough guide.", "The remaining notes are on the crystal's structure and ground state.", "A partly filled 5f shell has several states in r²SCAN, and a calculation can end in one that is up to 0.1 eV per atom above the lowest, with another gap and another ranking of the magnetic orders.", "The ground state's moments on neptunium are the spins alone, without the orbital moments that spin–orbit coupling brings. The real moments on neptunium, and their order, may be quite different, or they may vanish.", "r²SCAN puts the filled 5f levels of neptunium too high and the empty ones too low, so the real gap may be much wider than r²SCAN's.", "With spin–orbit coupling a gap in r²SCAN is usually too narrow, so it needn't be nearer the real one than the gap without.", "r²SCAN can choose the wrong magnetic order, or give one to a crystal that really has none."], "caution": "Some of these results are doubtful; see the notes after them.", "structure": {"cell": {"a": 7.701, "c": 19.728}, "sites": [["Na", "3a", 0, 0, 0], ["Na", "9e", 0.5, 0, 0], ["Sc", "9d", 0.5, 0, 0.5], ["Np", "3b", 0, 0, 0.5], ["S", "6c", 0, 0, 0.2387], ["S", "18h", 0.1585, 0.8415, 0.0927]], "relaxed_in": "r²SCAN", "starting_structure": "a calculated one from the Alexandria database"}, "values": {"electron_mass_mₑ": 0.77, "electron_masses_by_direction_mₑ": {"in the ab plane": 0.62, "along c": 1.4}, "electron_density_of_states_mass_mₑ": 1.4, "effective_density_of_conduction_states_at_300_K_per_cm3": 4e+19, "distance_to_the_next_conduction_band_of_its_spin_eV": 0.0, "hole_mass_mₑ": 1.2, "hole_masses_by_direction_mₑ": {"in the ab plane": 0.8, "along c": "over 50"}, "hole_density_of_states_mass_mₑ": 2.8, "effective_density_of_valence_states_at_300_K_per_cm3": 1.2e+20, "distance_to_the_next_valence_band_of_its_spin_eV": 0.0}, "ground_state": {"method": "r²SCAN", "program": "dft", "energy_above_hull_meV_per_atom": 20, "magnetic_order": "antiferromagnetic", "kind_of_order_is_decided_in_this_method": false}, "notes_on_the_results": {"notes": ["Spin–orbit coupling, which is left out, takes much of r²SCAN's gap, so the real masses may be far from these, and even several times lighter.", "Two bands of one spin meet at the conduction bottom, to within 5 meV.", "Holes: 0.80 mₑ in the ab plane and 31000 along c, with a harmonic mean of 1.20. Their density-of-states mass, with all bands and valleys, is 2.84 mₑ. Two bands of one spin meet at the edge, to within 5 meV.", "The gap of these bands, 0.55 eV, is well under HSE06's, 1.42, so their edges may be other states than the real ones, or have other shapes.", "The remaining notes are on the crystal's structure and ground state.", "The magnetic order is undecided, since the states that were compared may fill their orbitals differently."]}, "run_times": {"this_property": ["r²SCAN single point with band energies, 7 runs (32 atoms, 64 k-points, spin-polarised): from 72 s (bands at 16 k-points) to 6.0 min (bands at 320 k-points) on 16 vCPUs (Intel Xeon), summing to 22 min.", "BoltzTraP2, band interpolation and Boltzmann transport (32 atoms, 18 bands, 387 irreducible k-points): 10 s on 4 vCPUs (Intel Xeon).", "Together these used 5.8 vCPU-hours."]}}